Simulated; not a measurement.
{"formula": "Zn2GaAl2", "space_group": "C2/m", "property": "plasma frequency and Fermi velocity", "method": {"name": "r²SCAN", "program": "The DFT code and BoltzTraP2 26.3.1", "known_error": "In our tests on 28 metals, its plasma frequencies missed the measured ones by 13% in the median and were mostly too high, most of all in the magnets Fe and FeSn, at 1.7 and 2.6 times the measured."}, "notes": ["BoltzTraP2 interpolated the bands from 5348 irreducible k-points. The sums over the Fermi surface are at 300 K, without spin–orbit coupling. The plasma frequency is Drude's, unscreened. All electrons are taken to have one mean free path λ, which isn't calculated. Correlations that make electrons heavier are left out."], "structure": {"cell": {"a": 12.072, "b": 4.825, "c": 2.811, "beta": 85.67}, "sites": [["Zn", "4i", 0.4048, 0, 0.2185], ["Ga", "2a", 0, 0, 0], ["Al", "4i", 0.2164, 0, 0.7438]], "relaxed_in": "r²SCAN", "starting_structure": "a calculated one from the Alexandria database"}, "values": {"plasma_frequency_eV": 9.84, "rms_fermi_velocity_1e5_m_per_s": 12.9, "resistivity_times_mean_free_path_1e-16_ohm_m2": 6.97, "lowest_plasma_frequency_eV": 8.65, "highest_plasma_frequency_eV": 10.69, "resistivity_times_mean_free_path_along_best_axis_1e-16_ohm_m2": 6.19, "resistivity_times_mean_free_path_along_worst_axis_1e-16_ohm_m2": 8.47}, "ground_state": {"method": "r²SCAN", "program": "dft", "energy_above_hull_meV_per_atom": 105, "magnetic_order": "none"}, "notes_on_the_results": {"notes": ["The plasma frequency is 10.69 eV along b, 10.07 at 22° from [101] and 8.65 at 35° from the normal to the ab plane, with a root mean square of 9.84. On their own k-mesh, these sums have 0.36 states per eV and atom at the Fermi level.", "The resistivity times λ is 6.19 × 10⁻¹⁶ Ω m² along b, 6.64 at 22° from [101] and 8.47 at 35° from the normal to the ab plane, with a harmonic mean of 6.97."]}, "run_times": {"this_property": ["r²SCAN single point with band energies, 4 runs (5 atoms, 560 k-points): from 12 s (bands at 257 k-points) to 40 s (bands at 320 k-points) on 4 vCPUs, summing to 81 s.", "r²SCAN single point with band energies, 6 runs (5 atoms, 560 k-points): from 8 s (bands at 957 k-points) to 12 s (bands at 1,782 k-points) on 16 vCPUs (AMD EPYC), summing to 60 s.", "BoltzTraP2, band interpolation and Boltzmann transport, 3 runs (5 atoms): from 9 s (5 bands, 257 irreducible k-points) to 29 s (6 bands, 1,913 irreducible k-points) on 4 vCPUs (AMD EPYC), summing to 48 s.", "BoltzTraP2, band interpolation and Boltzmann transport (5 atoms, 6 bands, 5,348 irreducible k-points): 93 s on 32 vCPUs (AMD EPYC).", "Together these used 74 vCPU-minutes."]}}